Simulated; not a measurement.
{"formula": "NaIO4", "space_group": "I4_1/a", "property": "relaxed structure and formation energy", "method": {"name": "r²SCAN", "program": "our DFT code", "known_error": "On oxides and halides in our tests, it missed measured formation enthalpies by 0.07 eV per atom and volumes by 1% on average. Its competing phases and elements may have used any of our builds. Put on one zero, their energies agreed within 0.13 meV per atom in nine of ten, but about one magnetic run in fifty ended in another state."}, "notes": ["A learned potential took the relaxation's first steps, and DFT finished it. No distortion of lower symmetry was looked for, except any that an order of spins or orbitals brings, so the crystal may be unstable against one.", "The values with spin–orbit coupling rest on a further run, with no atom moved. All the others leave it out. In our tests on six compounds, our DFT code and VASP differed by 0.01 eV per atom on average in the coupling's effect on the formation energy.", "The hull is built from a list of measured and predicted phases of these elements, in the same method. Most of those were relaxed by a learned potential and then loosely by DFT, which in a few left the potential's cell as it was.", "The formation energy is relative to bcc Na, solid I₂ and O₂ molecules.", "The gap in r²SCAN is typically 20 to 30% too narrow, by our tests."], "caution": "Some of these results are doubtful; see the notes after them.", "structure": {"origin_choice": 2, "cell": {"a": 5.32, "c": 11.828}, "sites": [["Na", "4a", 0, 0.25, 0.125], ["I", "4b", 0, 0.25, 0.625], ["O", "16f", 0.1519, 0.0138, 0.7066]], "relaxed_in": "r²SCAN", "before_relaxation": {"source": "a measured one from the Crystallography Open Database", "space_group": "I4_1/a", "origin_choice": 2, "cell": {"a": 5.337, "c": 11.947}, "sites": [["Na", "4a", 0, 0.25, 0.125], ["I", "4b", 0, 0.25, 0.625], ["O", "16f", 0.1501, 0.0159, 0.7056]]}}, "values": {"formation_energy_eV_per_atom": -0.69, "energy_above_hull_meV_per_atom": 111, "cohesive_energy_eV_per_atom": 2.97, "band_gap_eV": 2.66, "gap_is_direct": false, "least_direct_gap_eV": 2.69, "density_g_per_cm3": 4.24, "volume_Å3_per_atom": 13.95, "magnetic_order": "none", "formation_energy_with_spin_orbit_eV_per_atom": -0.677, "band_gap_with_spin_orbit_eV": 2.66, "least_direct_gap_with_spin_orbit_eV": 2.69, "dimensions_of_bonding": 3, "is_polar": false, "nearest_neighbours_Å": {"I–O": 1.78, "Na–O": 2.52}, "neighbours": {"Na": "8 O (4 at 2.52 and 4 at 2.57 Å) [NaO₈ triangular dodecahedron]", "I": "4 O at 1.78 Å [IO₄ tetrahedron, angles 107 to 114°]", "O": "1 I at 1.78 Å and 2 Na at 2.52 and 2.57 Å"}, "shortest_distances_of_other_pairs_Å": {"Na–Na": 3.98}, "lowest_mixture_of_other_formulas": [{"formula": "NaIO3", "space_group": "Pnma", "share_of_atoms": 0.833, "formation_energy_eV_per_atom": -0.956, "structure_is_from": "the Materials Project"}, {"formula": "O2", "space_group": "C2/m", "share_of_atoms": 0.167, "formation_energy_eV_per_atom": -0.028, "structure_is_from": "the Materials Project"}], "energy_above_that_mixture_meV_per_atom": 111}, "measured": ["Measured at an unlisted temperature: a = 5.337 Å and c = 11.947 Å (Kálmán and Cruickshank, Acta Crystallographica B 26, 1782, 1970; COD 2106357). The relaxed volume is 1.6% smaller. In the measured cell, the relaxed fractional coordinates put every atom within 0.02 Å of its measured place.", "The measured linear thermal expansion is 49.43 × 10⁻⁶/K, along c, at 273 K, from the lattice parameters (Deshpande et al., Acta Crystallographica Section A, 1968).", "The measured linear thermal expansion is 36.57 × 10⁻⁶/K, in the basal plane, at 273 K, from the lattice parameters (Deshpande et al., Acta Crystallographica Section A, 1968).", "The measured refractive index is 1.743, for light polarised along c, on a powder (Swanson et al., NBS Circular 539, 1957).", "The measured refractive index is 1.705, for light polarised in the basal plane, on a powder (Swanson et al., NBS Circular 539, 1957).", "The measured highest quadrupole resonance of its I atoms is 13.285 MHz, for ¹²⁷I, at 18 K, by nuclear quadrupole resonance (Johnson, thesis, 1971).", "Measured: density 4.174 g/cm³ (H0_4, tetragonal).", "Measured: density 4.12 g/cm³ (tetragonal, single crystal).", "Measured: formation enthalpy -0.74153 eV/atom (298 K).", "Measured: formation enthalpy -429 kJ/mol (298 K).", "Measured: formation enthalpy -429.3 kJ/mol (298.15 K).", "Measured: volume 14.18 Å³/atom (diffraction)."], "notes_on_the_results": {"notes": ["Through its 8 O, Na shares edges with 4 Na, and corners with 8 I. Through its 4 O, I shares corners with 8 Na.", "Another structure of this formula, one built by analogy in space group Imma, lies 49 meV per atom above the crystal.", "Not all of this formula's structures in our list were calculated, and another may lie nearer to the crystal in energy than the one that is 49 meV per atom higher.", "The relaxed crystal is itself among the listed phases, one from the Materials Project, and the Materials Project or the COD lists a sample in its space group.", "No moments survive from a start with parallel spins.", "The band gap is indirect, from the zone-boundary point k = (0, 0, 1) to Γ. The least direct gap lies at Γ. Here k is in the reciprocal axes of the conventional cell."]}, "run_times": {"relaxation_and_ground_state": ["Our DFT code, r²SCAN single point, 3 runs (12 atoms): from 6 s (32 k-points) to 14 s (75 k-points, spin-polarised) on 4 vCPUs (AMD EPYC), summing to 32 s.", "Our DFT code, r²SCAN relaxation (12 atoms, 75 k-points, 5 steps): 11 s on 4 vCPUs (AMD EPYC).", "Our DFT code, r²SCAN single point with band energies, 2 runs (12 atoms, 75 k-points): 8 s (bands at 21 k-points) and 14 s (bands at 81 k-points) on 4 vCPUs (AMD EPYC).", "Our DFT code, r²SCAN+SOC single point with band energies (12 atoms, 32 k-points, bands at 10 k-points): 13 s on 4 vCPUs (AMD EPYC).", "Together these used 5.2 vCPU-minutes."]}}